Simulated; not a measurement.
{"formula": "CaPt2O6", "space_group": "P-31m", "property": "plasma frequency and Fermi velocity", "method": {"name": "r²SCAN", "program": "The DFT code and BoltzTraP2 26.3.1", "known_error": "In our tests on 28 metals, its plasma frequencies missed the measured ones by 13% in the median and were mostly too high, most of all in the magnets Fe and FeSn, at 1.7 and 2.6 times the measured."}, "notes": ["BoltzTraP2 interpolated the bands from 252 irreducible k-points. The sums over the Fermi surface are at 300 K, without spin–orbit coupling. The plasma frequency is Drude's, unscreened. All electrons are taken to have one mean free path λ, which isn't calculated. Correlations that make electrons heavier are left out.", "These are the figures of the magnetic order that is given, and can change much with that order.", "The remaining notes are on the crystal's structure and ground state.", "Without a U, r²SCAN can turn an insulating oxide or halide with moments into a metal.", "The magnetic orders were compared without spin–orbit coupling, which is strong on Pt, and can change which is lowest.", "r²SCAN can give a metal moments that are too large, or that the real one lacks, and can choose the wrong order."], "caution": "The crystal's structure or ground state is in some doubt; see the notes after the results.", "values": {"plasma_frequency_eV": 1.2, "rms_fermi_velocity_1e5_m_per_s": 1.05, "resistivity_times_mean_free_path_1e-16_ohm_m2": 39.4, "lowest_plasma_frequency_eV": 1.13, "highest_plasma_frequency_eV": 1.24, "resistivity_times_mean_free_path_along_best_axis_1e-16_ohm_m2": 38.0, "resistivity_times_mean_free_path_along_worst_axis_1e-16_ohm_m2": 42.4, "spin_polarisation_of_current_percent": -100}, "structure": {"cell": {"a": 5.222, "c": 4.921}, "sites": [["Ca", "1a", 0, 0, 0], ["Pt", "2d", "1/3", "2/3", 0.5], ["O", "6k", 0.3639, 0, 0.2847]], "relaxed_in": "r²SCAN", "starting_structure": "a calculated one from the Alexandria database"}, "ground_state": {"method": "r²SCAN", "program": "dft", "energy_above_hull_meV_per_atom": 80, "magnetic_order": "ferromagnetic"}, "notes_on_the_results": {"notes": ["The plasma frequency is 1.24 eV in the ab plane and 1.13 along c, with a root mean square of 1.20.", "The resistivity times λ is 38.0 × 10⁻¹⁶ Ω m² in the ab plane and 42.4 along c, with a harmonic mean of 39.4.", "The mean plasma frequency is 0.03 eV for the majority spin and 1.20 eV for the minority spin, which add in squares. In these sums the two spins have 0.00 and 0.65 states per eV and atom. With one relaxation time, the current's spin polarisation is 100%, in favour of the minority spin.", "The remaining notes are on the crystal's structure and ground state.", "The Pt ions lie on a symmetry axis and, by a rough count from the net moment, may have their d level partly filled. Uniform strains that split it led to no clearly lower state, but no run started from a Jahn–Teller distortion that alternates from ion to ion. So r²SCAN could have missed a gap that needs such a distortion, or an order of the orbitals or charges.", "Spin–orbit coupling takes the ground state's density of states at the Fermi level from 0.63 to 0.79 per eV per atom. So large a change may come from a sharp peak, and is then unreliable."]}, "run_times": {"this_property": ["r²SCAN single point with band energies, 3 runs (9 atoms, 10×10×10 k-mesh, spin-polarised): from 8 s (bands at 95 k-points) to 19 s (bands at 320 k-points) on 16 vCPUs (AMD EPYC), summing to 44 s.", "BoltzTraP2, band interpolation and Boltzmann transport, 2 runs (9 atoms, 7 bands): 6 s (95 irreducible k-points) and 8 s (252 irreducible k-points) on 4 vCPUs (AMD EPYC).", "Together these used 13 vCPU-minutes."]}}